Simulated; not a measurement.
{"formula": "Sr3ScCrO6", "space_group": "R-3c", "property": "lattice thermal conductivity", "of": {"temperature_K": 300}, "method": {"name": "the phonons' Boltzmann equation with three-phonon, four-phonon and isotope scattering but none by spins, and wave-like tunnelling between branches, on forces from r²SCAN+U", "program": "The DFT code, phono3py 4.13 and FourPhonon 1.3, with our own scripts for the force constants", "known_error": "In our test of r²SCAN near 300 K on 44 crystals that are bonded in three dimensions, it lay typically 13% above single crystals' measured values and 50% above polycrystals', and one in ten was off by a factor of 2. None of those was a metal or a magnet, or held hydrogen."}, "notes": ["The crystal is taken as perfectly ordered, and any mixing of its elements on one kind of site, as in a solid solution, would usually lower the conductivity, and greatly if their masses differ widely.", "The conductivity is a mean over directions, for the perfect lattice as it is at 0 K, whether or not that survives to this temperature.", "The force constants were fitted to the forces in 64 randomly displaced supercells, with Born charges found by perturbation theory with PBEsol+U, on the crystal as relaxed in that, with a U of 2.8 eV on Cr.", "The forces are those of the antiferromagnetic state that was calculated, at 0 K. Heat that the spins carry is left out, and so is their scattering of phonons. That scattering would lower the lattice's part, above all where the spins are disordered. In our test at 300 K, MnF₂, MnO and MnTe, and NiO and Fe₂O₃ with a U, came out at 0.7 to 1.4 times their measured conductivities, but Cr₂O₃ at 3.4 times.", "The strongest bonds set the cubic forces' share, which says little of a loosely held atom.", "The carriers' medians are weighted by the heat that each mode carries, and that of the free path needn't be the product of the other two. These medians follow whichever modes still carry the heat, so more scattering can raise them.", "The carriers' speed along a direction is only its part that way, and the figures that name no direction are of the mean.", "Branches are counted from the lowest at each wavevector.", "The phonons' mesh has 375 wavevectors, and a listed mode's share of the heat is that of all its equivalent wavevectors together. The modes nearest Γ also stand for the longer waves that the mesh misses, so their shares, and those of the lowest frequencies, depend on the mesh.", "Tunnelling between branches is in the conductivity, and is left out of the shares of the heat and of the medians.", "The grains' walls are taken to scatter every phonon. The values by axis within one grain have the bulk crystal's tunnelling.", "The heat capacity and the diffusivity too are the vibrations' alone.", "Wavevectors q are in the reciprocal axes of the conventional cell.", "The remaining notes are on the crystal's structure and ground state.", "In our tests on oxides, the gap in r²SCAN with a U missed measured ones by 0.5 eV on average, and was about as often too wide as too narrow.", "r²SCAN+U can choose the wrong magnetic order, or give one to a crystal that really has none."], "values": {"conductivity_W_per_m_K": 8.0, "conductivity_by_axis_W_per_m_K": {"a": 5.5, "b": 5.5, "c": 13}, "isotopically_pure_conductivity_W_per_m_K": 8.0, "conductivity_in_100_nm_grains_W_per_m_K": 6.1, "conductivity_by_axis_within_one_100_nm_grain_W_per_m_K": {"a": 3.8, "b": 3.8, "c": 11}, "frequency_below_which_heat_is_carried_in_100_nm_grains_cm-1": {"50%": 117, "90%": 344}, "percent_of_heat_by_the_lowest_three_branches_in_100_nm_grains": 47, "lattice_thermal_diffusivity_mm2_per_s": 3.2, "isochoric_heat_capacity_MJ_per_m3_K": 2.5, "heat_carriers": {"median_free_path_nm": 20, "median_speed_km_per_s": 3.4, "median_lifetime_ps": 6.6, "percent_of_heat_capacity_that_carries_half_the_heat": 1.8}, "heat_carriers_along_the_best_direction": {"median_speed_km_per_s": 3.1, "median_lifetime_ps": 3.7, "percent_of_heat_capacity_that_carries_half_the_heat": 2.4}, "heat_carriers_along_the_worst_direction": {"median_speed_km_per_s": 2.5, "median_lifetime_ps": 8.2, "percent_of_heat_capacity_that_carries_half_the_heat": 0.48}, "frequency_below_which_heat_is_carried_cm-1": {"50%": 92, "90%": 311}, "percent_of_heat_by_frequency_cm-1": {"0 to 50": 19, "50 to 100": 37, "100 to 150": 11, "150 to 200": 9, "200 to 250": 5, "250 to 300": 6, "300 to 350": 7, "350 to 400": 2, "over 400": 4}, "percent_of_heat_by_branch": {"1": 18, "2": 22, "3": 19, "4": 2, "5": 1, "6": 0, "7 to 66": 38}, "modes_that_carry_the_most_heat": [{"branch": 3, "at": "q = (1/5, 0, 0)", "equivalent_wavevectors": 6, "frequency_cm-1": 51, "speed_km_per_s": 6.3, "lifetime_ps": 20, "percent_of_heat": 4.8}, {"branch": 2, "at": "q = (1/5, 0, 0)", "equivalent_wavevectors": 6, "frequency_cm-1": 29, "speed_km_per_s": 3.7, "lifetime_ps": 38, "percent_of_heat": 3.1}, {"branch": 1, "at": "q = (1/5, 0, 0)", "equivalent_wavevectors": 6, "frequency_cm-1": 28, "speed_km_per_s": 3.5, "lifetime_ps": 36, "percent_of_heat": 2.6}, {"branch": 3, "at": "q = (0, 1/5, 1/5)", "equivalent_wavevectors": 6, "frequency_cm-1": 62, "speed_km_per_s": 6.0, "lifetime_ps": 12, "percent_of_heat": 2.2}, {"branch": 3, "at": "q = (1/5, 0, 1/5)", "equivalent_wavevectors": 6, "frequency_cm-1": 64, "speed_km_per_s": 6.0, "lifetime_ps": 12, "percent_of_heat": 2.2}, {"branch": 2, "at": "q = (1/5, 0, 1/5)", "equivalent_wavevectors": 6, "frequency_cm-1": 43, "speed_km_per_s": 4.2, "lifetime_ps": 25, "percent_of_heat": 2.1}, {"branch": 2, "at": "q = (0, 1/5, 1/5)", "equivalent_wavevectors": 6, "frequency_cm-1": 43, "speed_km_per_s": 4.1, "lifetime_ps": 25, "percent_of_heat": 2.1}, {"branch": 3, "at": "q = (0, 0, 1/5)", "equivalent_wavevectors": 2, "frequency_cm-1": 46, "speed_km_per_s": 7.2, "lifetime_ps": 24, "percent_of_heat": 2.0}], "heat_capacity_weighted_anharmonic_linewidth_percent_of_frequency": 1.5, "cubic_forces_at_classical_thermal_displacements_percent_of_harmonic": 13, "four_phonon_percent_of_heat_carrying_phonons_scattering": 6, "tunnelling_percent_of_conductivity": 11}, "structure": {"cell": {"a": 9.696, "c": 10.926}, "sites": [["Sr", "18e", 0.3659, 0, 0.25], ["Sc", "6a", 0, 0, 0.25], ["Cr", "6b", 0, 0, 0], ["O", "36f", 0.0194, 0.1698, 0.3846]], "relaxed_in": "r²SCAN+U (U = 1 eV on Cr)", "starting_structure": "a calculated one from the Materials Cloud three-dimensional crystals database, as copied in the data set Massive Atomic Diversity"}, "ground_state": {"method": "r²SCAN+U", "program": "dft", "energy_above_hull_meV_per_atom": 0, "magnetic_order": "antiferromagnetic"}, "notes_on_the_results": {"notes": ["The conductivity would be 6% higher without four-phonon scattering, and unchanged in the relaxation-time approximation.", "Our own correction for the longest sound waves, which phono3py's mesh samples poorly, gives 10% of the conductivity.", "Tunnelling isn't calculated again for the mean values without four-phonon scattering, with one isotope of each element and in grains, but is held at 0.90 W/(m K).", "By the fitted force constants, the lowest optical mode at Γ is 117 cm⁻¹, with 98% of its kinetic energy on Sr; and the lowest mode of the waves that double the cell, at q = (1/2, 0, 1/2), is 83 cm⁻¹, moving the atoms mostly perpendicular to c, with 66% of its kinetic energy on Sr and 17% on O.", "A separate calculation of its harmonic spectrum, by frozen waves, found no imaginary mode at its own wavevectors."]}, "run_times": {"this_property": ["Drawing of randomly displaced supercells: 3 s on 4 vCPUs (Intel Xeon).", "r²SCAN+U single point, 68 runs (spin-polarised): from 13 s (66 atoms, 4 k-points) to 87 s (110 atoms, 2×2×2 k-mesh) on 16 vCPUs (AMD EPYC), summing to 39 min.", "PBEsol+U single point (22 atoms, 54 k-points, spin-polarised): 13 s on 4 vCPUs (AMD EPYC).", "PBEsol+U single point (22 atoms, 128 k-points, spin-polarised): 10 s on 16 vCPUs (AMD EPYC).", "PBEsol+U relaxation (22 atoms, 54 k-points, spin-polarised, 5 steps): 9 s on 16 vCPUs (AMD EPYC).", "PBEsol+U single point with band energies, 2 runs (22 atoms, 128 k-points, spin-polarised): 12 s (bands at 32 k-points) and 17 s (bands at 55 k-points) on 16 vCPUs (AMD EPYC).", "PBEsol+U DFPT permittivity and Born charges with their ground state (22 atoms, 54 k-points, spin-polarised): 2.3 min on 16 vCPUs (AMD EPYC).", "phono3py and FourPhonon, phonon Boltzmann transport with three-phonon scattering and randomly sampled four-phonon processes, after a fit of force constants to given forces (22 atoms, 375 three-phonon q-points): 4.2 min on 16 vCPUs (AMD EPYC).", "Together these used 12 vCPU-hours."]}}